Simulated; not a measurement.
{"formula": "MgMoN2", "space_group": "P6_3/mmc", "property": "point defect", "of": {"defect": "N vacancy"}, "method": {"name": "r²SCAN supercell at one k-point, searched from several starting structures in PBEsol, corrected for its size, and set against HSE06's band edges", "program": "VASP 6.6.1, with our DFT code for the band edges and the permittivity, and pydefect 0.10.1 for the correction", "known_error": "Seven anion vacancies' levels were 0.6 eV from measured ones on average; formation energies were 0.5 eV off for Schottky and Frenkel pairs, nearly all in halides, and a like calculation of neutral oxygen vacancies was 0.8 eV off."}, "notes": ["Charges from +3 to −3 were calculated, in a supercell of 96 atoms whose images lie 10.1 Å apart. There, at one mean-value k-point, away from Γ, VASP relaxed 14 defect structures with PBEsol, and then, with r²SCAN, the best at each charge that the defect held. A relaxation stops, often at its first step in the second functional, once it is predicted to gain under 4 meV more in the first or 8 meV in the second, and that gain is counted. One that runs out of steps may have up to 50 meV left. The size correction (after Kumagai and Oba) uses a static permittivity of 11.0 to 17.3 by axis.", "N₂ is taken as no richer than at 1000 K and 1 bar, and all else is at 0 K."], "structure": {"cell": {"a": 2.909, "c": 10.527}, "sites": [["Mg", "2a", 0, 0, 0], ["Mo", "2c", "1/3", "2/3", 0.25], ["N", "4f", "1/3", "2/3", 0.6275]], "relaxed_in": "r²SCAN", "starting_structure": "a measured one from the Crystallography Open Database"}, "values": {"host_band_gap_eV": 1.24, "stable_charges": [1, 0, -1], "transition_levels": [{"charges": "+1/0", "above_valence_band_eV": 0.26, "below_conduction_band_eV": 0.99}, {"charges": "0/-1", "above_valence_band_eV": 0.67, "below_conduction_band_eV": 0.58}], "formation_energy_with_fermi_level_at_valence_band_top_eV": {"+1": 1.27, "0": 1.53, "-1": 2.19, "-2": 3.73, "-3": 5.6}, "formation_energy_with_fermi_level_in_mid_gap_eV": 1.53, "growth_for_these_energies": {"favours_the_defect": "most", "chemical_potentials_from_elements_at_0_K_eV": {"N": -2.04}, "in_equilibrium_with": ["elemental Mo", "solid Mg₃N₂ from the Materials Project"]}, "opposite_growth": {"chemical_potentials_from_elements_at_0_K_eV": {"N": -1.03}, "in_equilibrium_with": ["N₂ gas at 1000 K and 1 bar"], "adds_to_formation_energy_eV": 1.01}, "unpaired_electrons": {"+1": 0, "0": 1, "-1": 2}, "capture_of_a_carrier": {"charge_before": -1, "captures": "hole", "zero_phonon_line_eV": 0.66, "relaxation_energy_eV": 0.17, "mean_phonon_energy_meV": 59, "huang_rhys_factor": 2.8, "classical_barrier_to_nonradiative_capture_eV": 0.36, "emission_peak_if_radiative_eV": 0.5, "emission_width_at_300_K_eV": 0.26}}, "ground_state": {"method": "r²SCAN", "program": "our DFT code", "energy_above_hull_meV_per_atom": 0, "magnetic_order": "none"}, "notes_on_the_results": {"notes": ["Aligned by the mean electrostatic potential, HSE06's valence-band top lies 0.35 eV below r²SCAN's, and its conduction-band bottom 0.05 eV above r²SCAN's, whose gap is 0.84 eV with the supercell's settings. Unless it is said below, a deep level stays put while those edges move, so its depth changes by that edge's shift.", "At a charge of +1, its 3 nearest Mo (at first 2.12 Å away) move by under 0.05 Å on average, its 3 nearest Mg (at first 2.15 Å away) move about 0.05 Å outwards, and its nearest N (at first 2.58 Å away) moves about 0.05 Å inwards. At a charge of 0, with one unpaired electron and 52% of the atoms' spin on one Mo, its 3 nearest Mo (at first 2.12 Å away) move by under 0.05 Å on average, its 3 nearest Mg (at first 2.15 Å away) move about 0.05 Å outwards, and its nearest N (at first 2.58 Å away) moves about 0.05 Å inwards. At a charge of −1, with two unpaired electrons and 82% of the atoms' spin on three Mo, its 3 nearest Mo (at first 2.12 Å away) move by under 0.05 Å on average, its 3 nearest Mg (at first 2.15 Å away) move by under 0.05 Å on average, and its nearest N (at first 2.58 Å away) moves about 0.05 Å inwards.", "At a charge of −1 the defect can capture a hole from the valence-band top, which frees 0.66 eV. The atoms then move, by 0.8 amu^½ Å in mass-weighted distance, and give 0.17 eV to phonons, so the emission peaks at 0.50 eV. Of that relaxation, 0.04 eV is the correction for the cell's size, mostly for the ions' polarisation beyond it. The motion and its forces are only those within the cell. By the forces that set off that motion, the phonons' mean energy is 59 meV, and so the Huang–Rhys factor is 2.8. That makes the band 0.24 eV wide at half its height in the cold, and 0.26 eV at 300 K. The two states' parabolas cross 0.36 eV up, which is the classical barrier to capture without light. Any error in HSE06's gap passes into these energies. Stiff modes rule the phonons' mean energy, so the Huang–Rhys factor is a lower bound. In our tests in GaN, this method's emission peaks were 0.15 to 0.9 eV too low.", "The level (+1/0) lies inside r²SCAN's own valence band, and would leave the gap if it moved with that edge to HSE06's. Each charge's spin was chosen in PBEsol, at a k-point that splits degenerate levels, so a higher one may be the true one.", "The remaining notes are on the crystal's structure and ground state.", "At its size, the gap in r²SCAN is typically 20 to 40% too narrow, by our tests, and can be under half the real one."]}, "run_times": {"this_property": ["Our DFT code, r²SCAN single point (8 atoms, 192 k-points): 4 s on 4 vCPUs (AMD EPYC).", "Our DFT code, HSE06 single point with band energies (8 atoms, 243 k-points, bands at 1 k-point): 13 s on 16 vCPUs (AMD EPYC).", "Our DFT code, HSE06 single point (8 atoms, 243 k-points): 11 s on 16 vCPUs (AMD EPYC).", "Our DFT code, r²SCAN single point with band energies (8 atoms, 300 k-points, bands at 4 k-points): 5 s on 4 vCPUs (AMD EPYC).", "Our DFT code, r²SCAN DFPT Γ-point phonons, permittivity and Born charges with their ground state (8 atoms, 243 k-points, 243-point k-mesh for the density and further k-points of its own for the field's response): 12 s on 16 vCPUs (AMD EPYC).", "pydefect, finite-size charge corrections, 17 runs: 2 to 3 s each on 4 vCPUs (AMD EPYC), summing to 37 s.", "Its runs, timed or not, include those on the perfect crystal, and any on an element, but not those behind its hull of competing phases."]}}